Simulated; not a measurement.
{"formula": "MgPt2Ag", "space_group": "P4/mmm", "property": "Bader charges", "method": {"name": "r²SCAN, with Bader's analysis of the density", "program": "our DFT code", "known_error": "In our tests on over 100 crystals, our DFT code's and VASP's mean charges of an element differed by 0.01 e in the median, and by about 0.3 e at most, in perchlorates, where our DFT code's match a calculation with all the electrons."}, "notes": ["A Bader charge is not an oxidation state: in a salt it's usually smaller, and in an alloy it also counts how the atoms share the space.", "Our own script averages the atoms' charges, and gives any maximum of the density on a bond between two like atoms of a non-metal or metalloid to those atoms.", "Electrons between the atoms, as in an electride, count as an atom's unless the density has a maximum there.", "The values leave out spin–orbit coupling."], "values": {"mean_charges_e": {"Mg": 1.64, "Pt": -0.8, "Ag": -0.05}, "mean_basin_volumes_Å3": {"Mg": 5.2, "Pt": 20.8, "Ag": 16.2}}, "structure": {"cell": {"a": 4, "c": 3.944}, "sites": [["Mg", "1a", 0, 0, 0], ["Pt", "2e", 0, 0.5, 0.5], ["Ag", "1c", 0.5, 0.5, 0]], "relaxed_in": "r²SCAN", "starting_structure": "a calculated one from the Alexandria database"}, "ground_state": {"method": "r²SCAN", "program": "our DFT code", "energy_above_hull_meV_per_atom": 54, "magnetic_order": "none"}, "run_times": {"this_property": ["Our DFT code, r²SCAN single point with Bader charges (4 atoms, 3,380 k-points): 17 s on 4 vCPUs (AMD EPYC)."]}}